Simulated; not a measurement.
{"formula": "Ti(SO4)2", "space_group": "C2/m", "property": "Bader charges", "method": {"name": "r²SCAN+rVV10, with Bader's analysis of the density", "program": "our DFT code", "known_error": "In our tests on over 100 crystals, our DFT code's and VASP's mean charges of an element differed by 0.01 e in the median, and by about 0.3 e at most, in perchlorates, where our DFT code's match a calculation with all the electrons."}, "notes": ["Sites are numbered by element in the order of the structure's list, and are given only where an element's atoms differ by 0.05 e or more.", "A Bader charge is not an oxidation state: in a salt it's usually smaller, and in an alloy it also counts how the atoms share the space.", "Our own script averages the atoms' charges, and gives any maximum of the density on a bond between two like atoms of a non-metal or metalloid to those atoms.", "The remaining notes are on the crystal's structure and ground state.", "The gap in r²SCAN+rVV10 is typically 20 to 30% too narrow, by our tests."], "caution": "The crystal's structure or ground state is in some doubt; see the notes after the results.", "values": {"mean_charges_e": {"Ti": 2.41, "S": 4.03, "O": -1.31}, "charges_of_unlike_sites_e": {"O1": -1.35, "O2": -1.32, "O3": -1.28}, "mean_basin_volumes_Å3": {"Ti": 7.2, "S": 3.6, "O": 15.3}}, "structure": {"cell": {"a": 9.361, "b": 6.48, "c": 4.623, "beta": 98.99}, "sites": [["Ti", "2a", 0, 0, 0], ["S", "4i", 0.1976, 0, 0.6615], ["O", "4i", 0.1537, 0, 0.3361], ["O", "4i", 0.35, 0, 0.7385], ["O", "8j", 0.1205, 0.1786, 0.7847]], "relaxed_in": "r²SCAN+rVV10", "starting_structure": "a calculated one from the Alexandria database"}, "ground_state": {"method": "r²SCAN+rVV10", "program": "our DFT code", "energy_above_hull_meV_per_atom": 106, "magnetic_order": "none"}, "notes_on_the_results": {"notes": ["The remaining notes are on the crystal's structure and ground state.", "The crystal's relaxation moved far from the starting structure.", "The crystal lies 106 meV per atom above another structure of this formula, one from our own calculations in space group P-3."]}, "run_times": {"this_property": ["Our DFT code, r²SCAN+rVV10 single point with Bader charges (11 atoms, 288 k-points): 10 s on 16 vCPUs (Intel Xeon)."]}}